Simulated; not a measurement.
{"formula": "AgPdO2", "space_group": "Pmna", "property": "relaxed structure and formation energy", "method": {"name": "r²SCAN", "program": "dft", "known_error": "On oxides and halides in our tests, it missed measured formation enthalpies by 0.07 eV per atom and volumes by 1% on average. Its competing phases and elements may have used any of our builds. Put on one zero, their energies agreed within 0.13 meV per atom in nine of ten, but about one magnetic run in fifty ended in another state."}, "notes": ["A learned potential took the relaxation's first steps, and DFT finished it. No distortion of lower symmetry was looked for, except any that an order of spins or orbitals brings, so the crystal may be unstable against one.", "The hull is built from a list of measured and predicted phases of these elements, in the same method. Most of those were relaxed by a learned potential and then loosely by DFT, which in a few left the potential's cell as it was.", "In our tests the cohesive energies of 22 transition metals missed by 0.4 eV per atom on average, and a compound carries its elements' errors in proportion.", "The formation energy is relative to fcc Ag, fcc Pd (ferromagnetic in r²SCAN, unlike the real metal; the moments lower that metal by about 10 meV per Pd atom) and O₂ molecules.", "Its gap is called direct or indirect in the zone of the magnetic cell, which is twice as large as the crystal's primitive cell and folds its bands.", "r²SCAN can choose the wrong magnetic order, or give one to a crystal that really has none."], "caution": "Some of these results are doubtful; see the notes after them.", "structure": {"cell": {"a": 5.464, "b": 4.463, "c": 4.418}, "sites": [["Ag", "2a", 0, 0, 0], ["Pd", "2c", 0.5, 0.5, 0], ["O", "4g", 0.25, 0.2763, 0.25]], "relaxed_in": "r²SCAN", "before_relaxation": {"source": "a calculated one from the Alexandria database", "space_group": "Pmna", "cell": {"a": 5.492, "b": 4.593, "c": 4.492}, "sites": [["Ag", "2a", 0, 0, 0], ["Pd", "2c", 0.5, 0.5, 0], ["O", "4g", 0.25, 0.2777, 0.25]]}}, "values": {"formation_energy_eV_per_atom": -0.385, "energy_above_hull_meV_per_atom": 52, "cohesive_energy_eV_per_atom": 3.55, "band_gap_eV": 0.12, "gap_is_direct": false, "least_direct_gap_eV": 0.29, "density_g_per_cm3": 7.59, "volume_Å3_per_atom": 13.47, "magnetic_order": "antiferromagnetic", "kind_of_order_is_decided_in_this_method": true, "net_moment_μB_per_formula_unit": 0.0, "dimensions_of_bonding": 3, "is_polar": false, "nearest_neighbours_Å": {"Pd–O": 2.02, "Ag–O": 2.15}, "neighbours": {"Ag": "4 O at 2.15 Å [AgO₄ square, angles 79 to 101°]", "Pd": "4 O at 2.02 Å [PdO₄ square, angles 85 to 95°]", "O": "2 Pd at 2.02 Å and 2 Ag at 2.15 Å"}, "shortest_distances_of_other_pairs_Å": {"Ag–Pd": 3.14, "Ag–Ag": 3.51, "Pd–Pd": 3.51}, "lowest_mixture_of_other_formulas": [{"formula": "AgPd3O6", "space_group": "Cmmm", "share_of_atoms": 0.625, "formation_energy_eV_per_atom": -0.489, "structure_is_from": "OQMD"}, {"formula": "Ag3O", "space_group": "P-31m", "share_of_atoms": 0.25, "formation_energy_eV_per_atom": -0.128, "structure_is_from": "the Materials Project"}, {"formula": "PdO", "space_group": "P4_2/mmc", "share_of_atoms": 0.125, "formation_energy_eV_per_atom": -0.586, "structure_is_from": "the Materials Project"}], "energy_above_that_mixture_meV_per_atom": 26}, "notes_on_the_results": {"notes": ["Through its 4 O, Ag shares edges with 2 Pd, and corners with 4 Ag (Ag–O–Ag 110°) and 4 Pd. Through its 4 O, Pd shares edges with 2 Ag, and corners with 4 Ag and 4 Pd (Pd–O–Pd 121°).", "The crystal lies 52 meV per atom above another structure of this formula, one from the Materials Project in space group P2/m. That structure has a formation energy of −0.437 eV per atom and 13.2 Å³ per atom, and is listed with 8 atoms in its primitive cell. On its own mesh of k-points, that structure's gap is 0.3 eV in r²SCAN (a full calculation, which looks between those k-points, may find it up to 1 eV narrower, or closed).", "The relaxed crystal is itself among the listed phases, one built by analogy with a form of CuPdO₂.", "In r²SCAN, a gap as narrow as this crystal's is often half the real one, or less."]}, "run_times": {"relaxation_and_ground_state": ["The learned potential PET-MAD, first guess at the structure, which DFT may not use (8 atoms): 12 s on 4 vCPUs (AMD EPYC).", "r²SCAN single point, 12 runs: from 8 s (8 atoms, 160 k-points, light settings) to 49 s (16 atoms, 80 k-points, spin-polarised, light settings) on 4 vCPUs (Intel Xeon), summing to 4.2 min.", "r²SCAN single point, 3 runs (16 atoms, spin-polarised): from 5 s (96 k-points, light settings) to 38 s (384 k-points) on 16 vCPUs, summing to 56 s.", "r²SCAN relaxation, 2 runs (8 atoms, 360 k-points, spin-polarised, 10 steps): 13 to 16 s each on 16 vCPUs (AMD EPYC).", "r²SCAN single point with band energies, 4 runs (16 atoms, 384 k-points, spin-polarised): from 17 s (bands at 59 k-points) to 48 s (bands at 37 k-points) on 16 vCPUs, summing to 2.2 min.", "Together these used 75 vCPU-minutes."]}}